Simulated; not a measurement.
{"formula": "Na3Cr3VSe8", "space_group": "R-3m", "property": "magnetic ground state among collinear orders", "method": {"name": "r²SCAN", "program": "dft", "known_error": "On metals of V to Ni other than oxides and halides in our tests, it told rightly whether a magnet has a net moment or is an antiferromagnet in 82 of 96, made strong magnets' net moments 14% too large on average, and gave moments to 13 of 22 that have no magnetic order. Its competing phases and elements may have used any of our builds. Put on one zero, their energies agreed within 0.13 meV per atom in nine of ten, but about one magnetic run in fifty ended in another state."}, "notes": ["The moments are spins alone, and a site's is that within a sphere whose radius is about 0.4 of its atom's shortest bond.", "A label such as Se1 counts that element's sites, in the structure's order.", "The polarisation is averaged over about 0.1 eV.", "In our tests r²SCAN made most magnetic metals' net moments too large, a few by over half. A weak moment can be several times too large, and even a large one may not be real.", "Without a U, r²SCAN can turn an insulating sulfide or selenide with moments into a metal, as r²SCAN did GaV₄S₈ in our tests, though most such metals had no gap in HSE06 either."], "caution": "Some of these results are doubtful; see the notes after them.", "values": {"magnetic_order": "ferromagnetic", "kind_of_order_is_decided_in_this_method": false, "net_moment_μB_per_formula_unit": 10.0, "magnetisation_T": 0.36, "site_moments_μB": {"Cr": 2.94, "V": 1.53, "Se1": -0.13, "Se2": -0.13}, "spin_polarisation_at_fermi_level_percent": 97, "whole_band_gap_of_the_insulating_spin_eV": 1.25, "list_of_orders": [{"order": "parallel spins", "energy_meV_per_magnetic_atom": 0}, {"order": "spins opposed in none of the Cr–Cr pairs at 3.69 Å and all at 7.25 Å", "energy_meV_per_magnetic_atom": 1.4}, {"order": "spins opposed in 1/3 of the Cr–Cr pairs at 3.69 Å and 1/6 at 7.25 Å", "energy_meV_per_magnetic_atom": 19.4}, {"order": "spins opposed in 1/3 of the Cr–Cr pairs at 3.69 Å and 1/3 at 7.25 Å", "energy_meV_per_magnetic_atom": 19.7}, {"order": "Cr opposed to V (1.1 μB on V)", "energy_meV_per_magnetic_atom": 31}]}, "structure": {"cell": {"a": 7.374, "c": 20.8}, "sites": [["Na", "9d", 0.5, 0, 0.5], ["Cr", "9e", 0.5, 0, 0], ["V", "3a", 0, 0, 0], ["Se", "6c", 0, 0, 0.2659], ["Se", "18h", 0.1668, 0.8332, 0.5992]], "relaxed_in": "r²SCAN", "starting_structure": "a calculated one from the Alexandria database"}, "ground_state": {"method": "r²SCAN", "program": "dft", "energy_above_hull_meV_per_atom": 25}, "notes_on_the_results": {"notes": ["By their coarse meshes of k-points, the list's energies can be several meV off.", "The magnetic order is undecided, since the lowest states are too close to rank with confidence. One of them has opposed spins and no net moment, and the values are for another.", "This is the lowest state found from 11 collinear starts. The list's distances and energies, per Cr or V atom, are from rougher runs with fewer k-points, on the structure relaxed from parallel spins. With the full k-points, and relaxed only where that promised a gain, the best other state lies 0.1 meV per Cr or V atom higher. The list leaves out further states, from +23 up.", "The V ions lie on a symmetry axis and, by a rough count from the net moment, may have their d level partly filled, and no run started from a Jahn–Teller distortion that alternates from ion to ion. So r²SCAN could have missed a gap that needs such a distortion, or an order of the orbitals or charges.", "It is a half-metal, with its gap in the minority spin."]}}